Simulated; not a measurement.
{"formula": "Pb2SnAt6", "space_group": "C2/m", "property": "electric field gradients and quadrupole couplings", "method": {"name": "r²SCAN+rVV10", "program": "dft", "known_error": "In our tests on 74 crystals, 83 quadrupole couplings of various elements lay typically 10% from the measured ones, and within 25% four times in five, though small ones can be far off."}, "notes": ["The gradients are for atoms at rest. Vzz is the tensor's principal value of largest size. A site's number counts its element's sites in the structure's order.", "Spin–orbit coupling is left out, which can move the gradients at and beside Pb, Sn and At. In our tests it moved some heavy elements' by next to nothing, and Bi's in Bi₂Se₃ by over half.", "The remaining notes are on the crystal's structure and ground state.", "Nearly all the compounds of At from which the hull is built are copies of like elements' compounds, so a missing competing phase is likelier than usual.", "Spin–orbit coupling, left out unless a result names it, is strong in At. In our r²SCAN tests it raised four astatides' formation energies by 0.2 eV per At atom, lowered KAtF₄'s by as much, and narrowed the astatides' gaps by up to 0.9 eV.", "The ground state's two gaps alone don't show whether spin–orbit coupling has inverted the bands.", "Without spin–orbit coupling, the gap in r²SCAN+rVV10 of a compound of Pb, Bi or Po can be far wider than the real one, as it is in PbTe and Bi₂Te₃.", "With spin–orbit coupling a gap in r²SCAN+rVV10 is usually too narrow, unless the bands are inverted, so it needn't be nearer the real one than the gap without."], "caution": "Some of these results are doubtful; see the notes after them.", "values": {"sites": {"Pb": {"Vzz_1e21_V_per_m2": -0.22, "asymmetry": 0.97}, "Sn": {"Vzz_1e21_V_per_m2": 0.23, "asymmetry": 0.75}, "At1": {"Vzz_1e21_V_per_m2": 12.2, "asymmetry": 0.4, "Vzz_axis": "at 40° to its shortest bond (to Sn)"}, "At2": {"Vzz_1e21_V_per_m2": 10.5, "asymmetry": 0.11, "Vzz_axis": "at 52° to its shortest bond (to Pb)"}, "At3": {"Vzz_1e21_V_per_m2": 10.6, "asymmetry": 0.72, "Vzz_axis": "at 50° to its shortest bond (to Sn)"}}}, "structure": {"cell": {"a": 16.495, "b": 4.588, "c": 10.75, "beta": 103.6}, "sites": [["Pb", "4i", 0.3339, 0, 0.6678], ["Sn", "2a", 0, 0, 0], ["At", "4i", 0.0189, 0, 0.3095], ["At", "4i", 0.3134, 0, 0.3537], ["At", "4i", 0.3561, 0, 0.9817]], "relaxed_in": "r²SCAN+rVV10", "starting_structure": "a guess, made by putting other elements into another crystal's structure, with its cell estimated from like compounds, by learned potentials and a fit to DFT's volumes"}, "ground_state": {"method": "r²SCAN+rVV10", "program": "dft", "energy_above_hull_meV_per_atom": 0, "magnetic_order": "none"}, "notes_on_the_results": {"notes": ["By Löwdin's projections, At1's p orbital along the axis of Vzz holds 1.71 electrons, and the two across it 1.73 each on average; At2's p orbital along the axis of Vzz holds 1.72 electrons, and the two across it 1.74 each on average; At3's p orbital along the axis of Vzz holds 1.71 electrons, and the two across it 1.73 each on average. These counts move charge from anions to cations, so they compare only between sites with like neighbours, and to about 0.03 electron. In our tests an imbalance of under 0.2 electron followed the gradient poorly.", "We haven't compared a gradient at Pb, At1, At2 and At3 with measurement, so the known error doesn't cover it.", "Where the asymmetry is near 1, Vzz's sign and axis say little."]}, "run_times": {"this_property": ["r²SCAN+rVV10 single point with electric field gradients (9 atoms, 120 k-points): 13 s on 16 vCPUs (Intel Xeon).", "r²SCAN+rVV10 single point (9 atoms, 120 k-points): 26 s on 16 vCPUs (Intel Xeon).", "Together these used 10 vCPU-minutes."]}}